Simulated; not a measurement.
{"formula": "BaMgCuGa", "space_group": "R3m", "property": "plasma frequency and Fermi velocity", "method": {"name": "r²SCAN", "program": "The DFT code and BoltzTraP2 26.3.1", "known_error": "In our tests on 28 metals, its plasma frequencies missed the measured ones by 13% in the median and were mostly too high, most of all in the magnets Fe and FeSn, at 1.7 and 2.6 times the measured."}, "notes": ["BoltzTraP2 interpolated the bands from 264 irreducible k-points. The sums over the Fermi surface are at 300 K, without spin–orbit coupling. The plasma frequency is Drude's, unscreened. All electrons are taken to have one mean free path λ, which isn't calculated. Correlations that make electrons heavier are left out.", "These are the figures of the magnetic order that is given, and can change much with that order."], "caution": "The crystal's structure or ground state is in some doubt; see the notes after the results.", "structure": {"cell": {"a": 4.556, "c": 17.717}, "sites": [["Ba", "3a", 0, 0, 0], ["Mg", "3a", 0, 0, 0.4935], ["Cu", "3a", 0, 0, 0.8213], ["Ga", "3a", 0, 0, 0.1959]], "relaxed_in": "r²SCAN", "starting_structure": "a calculated one from the Alexandria database"}, "values": {"plasma_frequency_eV": 3.38, "rms_fermi_velocity_1e5_m_per_s": 4.97, "resistivity_times_mean_free_path_1e-16_ohm_m2": 24.4, "lowest_plasma_frequency_eV": 2.68, "highest_plasma_frequency_eV": 3.68, "resistivity_times_mean_free_path_along_best_axis_1e-16_ohm_m2": 23.3, "resistivity_times_mean_free_path_along_worst_axis_1e-16_ohm_m2": 27.1, "spin_polarisation_of_current_percent": 15}, "ground_state": {"method": "r²SCAN", "program": "dft", "energy_above_hull_meV_per_atom": 98, "magnetic_order": "ferromagnetic", "kind_of_order_is_decided_in_this_method": false}, "notes_on_the_results": {"notes": ["The plasma frequency is 3.68 eV in the ab plane and 2.68 along c, with a root mean square of 3.38.", "The resistivity times λ is 23.3 × 10⁻¹⁶ Ω m² in the ab plane and 27.1 along c, with a harmonic mean of 24.4.", "The mean plasma frequency is 2.56 eV for the majority spin and 2.21 eV for the minority spin, which add in squares. In these sums the two spins have 0.30 and 0.17 states per eV and atom, with root-mean-square velocities of 4.71 and 5.40 × 10⁵ m/s. With one relaxation time, the current's spin polarisation is 15%, in favour of the majority spin.", "The remaining notes are on the crystal's structure and ground state.", "The magnetic order is undecided, since no order with opposed spins was tried. DFT often gives a metal weak moments that the real one lacks, so this one's may not be real."]}, "run_times": {"this_property": ["r²SCAN single point with band energies, 3 runs (4 atoms, 2,646 k-points, spin-polarised): from 22 s (bands at 80 k-points) to 30 s (bands at 320 k-points) on 16 vCPUs (AMD EPYC), summing to 77 s.", "BoltzTraP2, band interpolation and Boltzmann transport, 2 runs (4 atoms, 7 bands): 13 s (264 irreducible k-points) and 15 s (80 irreducible k-points) on 4 vCPUs (AMD EPYC).", "Together these used 22 vCPU-minutes."]}}